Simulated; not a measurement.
{"formula": "CaZn2TeO6", "space_group": "R3", "property": "lattice thermal conductivity", "of": {"temperature_K": 300}, "method": {"name": "the phonons' Boltzmann equation with three-phonon, four-phonon and isotope scattering, and wave-like tunnelling between branches, on forces from r²SCAN", "program": "The DFT code, phono3py 4.13 and FourPhonon 1.3, with our own scripts for the force constants", "known_error": "In our test of r²SCAN near 300 K on 7 crystals with such strongly damped phonons, it was typically a factor of 1.4 from the measured value, and mostly too low."}, "notes": ["The crystal is taken as perfectly ordered, and any mixing of its elements on one kind of site, as in a solid solution, would usually lower the conductivity, and greatly if their masses differ widely.", "The conductivity is a mean over directions, for the perfect lattice as it is at 0 K, whether or not that survives to this temperature.", "The force constants were fitted to the forces in 142 randomly displaced supercells, with Born charges found by perturbation theory with r²SCAN.", "The strongest bonds set the cubic forces' share, which says little of a loosely held atom.", "The carriers' medians are weighted by the heat that each mode carries, and that of the free path needn't be the product of the other two. These medians follow whichever modes still carry the heat, so more scattering can raise them.", "Branches are counted from the lowest at each wavevector.", "The phonons' mesh has 1,089 wavevectors, and a listed mode's share of the heat is that of all its equivalent wavevectors together. The modes nearest Γ also stand for the longer waves that the mesh misses, so their shares, and those of the lowest frequencies, depend on the mesh. The four-phonon rates are sampled at random, so the lifetime and share of a mode that is scattered mostly that way can be far off.", "Tunnelling between branches is in the conductivity, and is left out of the shares of the heat and of the medians.", "An element's sites are numbered in the order in which the structure lists them.", "Wavevectors q are in the reciprocal axes of the conventional cell.", "The values leave out spin–orbit coupling.", "The remaining notes are on the crystal's structure and ground state.", "The gap in r²SCAN is typically 20 to 30% too narrow, by our tests."], "caution": "Some of these results are doubtful; see the notes after them.", "structure": {"cell": {"a": 5.33, "c": 14.398}, "sites": [["Ca", "3a", 0, 0, 0], ["Zn", "3a", 0, 0, 0.217], ["Zn", "3a", 0, 0, 0.7251], ["Te", "3a", 0, 0, 0.5113], ["O", "9b", 0.0284, 0.3514, 0.1081], ["O", "9b", 0.0636, 0.6894, 0.2626]], "relaxed_in": "r²SCAN", "starting_structure": "a calculated one from the Alexandria database"}, "values": {"conductivity_W_per_m_K": 2.1, "conductivity_by_axis_W_per_m_K": {"a": 2.2, "b": 2.2, "c": 1.7}, "isotopically_pure_conductivity_W_per_m_K": 2.1, "conductivity_in_100_nm_grains_W_per_m_K": 1.7, "conductivity_by_axis_within_one_100_nm_grain_W_per_m_K": {"a": 1.9, "b": 1.9, "c": 1.5}, "frequency_below_which_heat_is_carried_in_100_nm_grains_cm-1": {"50%": 65, "90%": 264}, "percent_of_heat_by_the_lowest_three_branches_in_100_nm_grains": 63, "lattice_thermal_diffusivity_mm2_per_s": 0.77, "isochoric_heat_capacity_MJ_per_m3_K": 2.71, "heat_carriers": {"median_free_path_nm": 15, "median_speed_km_per_s": 2.7, "median_lifetime_ps": 5.3, "percent_of_heat_capacity_that_carries_half_the_heat": 0.5}, "frequency_below_which_heat_is_carried_cm-1": {"50%": 60, "90%": 236}, "percent_of_heat_by_frequency_cm-1": {"0 to 50": 44, "50 to 100": 27, "100 to 150": 9, "150 to 200": 6, "200 to 250": 4, "250 to 300": 3, "300 to 350": 2, "over 350": 4}, "percent_of_heat_by_branch": {"1": 20, "2": 28, "3": 22, "4": 3, "5": 3, "6": 2, "7 to 30": 21}, "modes_that_carry_the_most_heat": [{"branch": 2, "at": "q = (1/11, 0, 0)", "equivalent_wavevectors": 6, "frequency_cm-1": 25, "speed_km_per_s": 3.7, "lifetime_ps": 29, "percent_of_heat": 7.6}, {"branch": 3, "at": "q = (1/11, 0, 0)", "equivalent_wavevectors": 6, "frequency_cm-1": 43, "speed_km_per_s": 6.2, "lifetime_ps": 8.5, "percent_of_heat": 6.4}, {"branch": 1, "at": "q = (1/11, 0, 0)", "equivalent_wavevectors": 6, "frequency_cm-1": 18, "speed_km_per_s": 2.7, "lifetime_ps": 35, "percent_of_heat": 4.9}, {"branch": 3, "at": "q = (0, 1/11, 1/3)", "equivalent_wavevectors": 6, "frequency_cm-1": 60, "speed_km_per_s": 5.4, "lifetime_ps": 6.1, "percent_of_heat": 3.6}, {"branch": 3, "at": "q = (1/11, 0, 1/3)", "equivalent_wavevectors": 6, "frequency_cm-1": 60, "speed_km_per_s": 5.4, "lifetime_ps": 5.8, "percent_of_heat": 3.3}, {"branch": 1, "at": "q = (1/11, 0, 1/3)", "equivalent_wavevectors": 6, "frequency_cm-1": 29, "speed_km_per_s": 3.2, "lifetime_ps": 13, "percent_of_heat": 2.7}, {"branch": 3, "at": "q = (0, 0, 1/3)", "equivalent_wavevectors": 2, "frequency_cm-1": 46, "speed_km_per_s": 5.7, "lifetime_ps": 8.4, "percent_of_heat": 2.5}, {"branch": 1, "at": "q = (0, 1/11, 1/3)", "equivalent_wavevectors": 6, "frequency_cm-1": 30, "speed_km_per_s": 3.5, "lifetime_ps": 9.1, "percent_of_heat": 2.2}], "heat_capacity_weighted_anharmonic_linewidth_percent_of_frequency": 4.5, "cubic_forces_at_classical_thermal_displacements_percent_of_harmonic": 14, "four_phonon_percent_of_heat_carrying_phonons_scattering": 22, "tunnelling_percent_of_conductivity": 23}, "ground_state": {"method": "r²SCAN", "program": "dft", "energy_above_hull_meV_per_atom": 67, "magnetic_order": "none"}, "notes_on_the_results": {"notes": ["The conductivity would be 25% higher without four-phonon scattering, and unchanged in the relaxation-time approximation.", "Our own correction for the longest sound waves, which phono3py's mesh samples poorly, gives 12% of the conductivity.", "The grains' walls are taken to scatter every phonon. The conductivity in grains includes 0.48 W/(m K) of tunnelling, which was calculated again with the walls' scattering added to the modes' widths. The values by axis within one grain include tunnelling.", "Tunnelling isn't calculated again for the mean values without four-phonon scattering and with one isotope of each element, but is held at 0.48 W/(m K).", "By the fitted force constants, the lowest optical mode at Γ is 92 cm⁻¹, moving the atoms mostly along c, with 82% of its kinetic energy on Zn (70% on Zn1 and 12% on Zn2) and 11% on Te; and the lowest mode of the waves that double the cell, at q = (0, 1/2, 1), is 63 cm⁻¹, with 49% of its kinetic energy on Zn (33% on Zn1 and 16% on Zn2), 27% on Te and 21% on O (15% on O2). A mode can be low because its atoms are heavy, so these shares needn't show which atom is held most loosely.", "At 300 K its phonons are strongly damped. Heat then also shifts their frequencies, which is left out, and can change the value by a third or more.", "A separate calculation of its harmonic spectrum, by frozen waves, found no imaginary mode at its own wavevectors."]}, "run_times": {"this_property": ["Drawing of randomly displaced supercells: 2 s on 4 vCPUs (AMD EPYC).", "r²SCAN single point, 144 runs: from 12 s (30 atoms, 9 k-points) to 60 s (50 atoms, 9 k-points) on 4 vCPUs (Intel Xeon), summing to 60 min.", "r²SCAN single point, 2 runs (50 atoms, 12 k-points): 8 to 12 s each on 16 vCPUs.", "r²SCAN DFPT permittivity and Born charges with their ground state (10 atoms, 5×5×5 k-mesh, further k-points of its own for the field's response): 11 s on 16 vCPUs (Intel Xeon).", "phono3py and FourPhonon, phonon Boltzmann transport with three-phonon scattering and randomly sampled four-phonon processes, after a fit of force constants to given forces (10 atoms, 1,089 three-phonon q-points): 5.5 min on 16 vCPUs (AMD EPYC).", "Together these used 5.6 vCPU-hours."]}}